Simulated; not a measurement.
{"formula": "Ba2Eu3Si7", "space_group": "P-62m", "property": "electric field gradients and quadrupole couplings", "method": {"name": "r²SCAN", "program": "dft", "known_error": "In our tests on 74 crystals, none a known magnet or with a U, 83 quadrupole couplings lay typically 10% from the measured ones, but small ones can be far off, and in four salts with nearly degenerate d orbitals Fe's Mössbauer splittings were mostly 1.6 to 3 times too large."}, "notes": ["The gradients are for atoms at rest. Vzz is the tensor's principal value of largest size. A coupling is the size of eQVzz/h, for the isotope's tabulated quadrupole moment Q (Stone, IAEA, INDC(NDS)-0833, 2021). A site's number counts its element's sites in the structure's order.", "Spin–orbit coupling is left out, which can move the gradients at and beside Eu. In our tests it moved some heavy elements' by next to nothing, and Bi's in Bi₂Se₃ by over half.", "We haven't compared a gradient at Eu with measurement, so the known error doesn't cover it.", "The gradients are those of the magnetic state, whose order, uneven filling of the orbitals or slight distortion can give a site a gradient or an asymmetry that the structure's symmetry forbids. Where it makes a site's atoms differ, the largest is given. An NQR line leaves out the hyperfine field of that order, which would split it.", "The remaining notes are on the crystal's structure and ground state.", "r²SCAN puts Eu's filled 4f levels too high, which narrows the gap of a compound of divalent Eu or closes it, and its volume can be 5% too small.", "r²SCAN can choose the wrong magnetic order in a metal."], "caution": "Some of these results are doubtful; see the notes after them.", "structure": {"cell": {"a": 9.246, "c": 4.113}, "sites": [["Ba", "2c", "1/3", "2/3", 0], ["Eu", "3g", 0.2529, 0, 0.5], ["Si", "1a", 0, 0, 0], ["Si", "3f", 0.7426, 0, 0], ["Si", "3g", 0.6015, 0, 0.5]], "relaxed_in": "r²SCAN", "starting_structure": "a calculated one from the Materials Project"}, "values": {"sites": {"Ba": {"Vzz_1e21_V_per_m2": -3.49, "asymmetry": 0.0, "Vzz_axis": "along c", "isotope": "137Ba", "quadrupole_coupling_size_MHz": 19.9, "highest_NQR_line_MHz": 9.97}, "Eu": {"Vzz_1e21_V_per_m2": 3.2, "asymmetry": 0.2, "isotope": "151Eu", "quadrupole_coupling_size_MHz": 69.8, "highest_NQR_line_MHz": 20.8}, "Si1": {"Vzz_1e21_V_per_m2": -4.95, "asymmetry": 0.0}, "Si2": {"Vzz_1e21_V_per_m2": -3.05, "asymmetry": 0.15}, "Si3": {"Vzz_1e21_V_per_m2": 3.74, "asymmetry": 0.79}}}, "ground_state": {"method": "r²SCAN", "program": "dft", "energy_above_hull_meV_per_atom": 0, "magnetic_order": "antiferromagnetic"}, "notes_on_the_results": {"notes": ["At Eu, Si1, Si2 and Si3, a coarser mesh of k-points may change the gradient by up to a quarter, or by 0.04 × 10²¹ V/m² where it is small."]}, "run_times": {"this_property": ["r²SCAN single point with electric field gradients, 2 runs (24 atoms, spin-polarised): 61 s (162 k-points) and 87 s (392 k-points) on 16 vCPUs (AMD EPYC)."]}}